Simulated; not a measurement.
{"formula": "ZrSnSe3", "space_group": "Pnma", "property": "Bader charges", "method": {"name": "r²SCAN+rVV10, with Bader's analysis of the density", "program": "our DFT code", "known_error": "In our tests on over 100 crystals, our DFT code's and VASP's mean charges of an element differed by 0.01 e in the median, and by about 0.3 e at most, in perchlorates, where our DFT code's match a calculation with all the electrons."}, "notes": ["Sites are numbered by element in the order of the structure's list, and are given only where an element's atoms differ by 0.05 e or more.", "A Bader charge is not an oxidation state: in a salt it's usually smaller, and in an alloy it also counts how the atoms share the space.", "Our own script averages the atoms' charges, and gives any maximum of the density on a bond between two like atoms of a non-metal or metalloid to those atoms.", "The values leave out spin–orbit coupling."], "caution": "The crystal's structure or ground state is in some doubt; see the notes after the results.", "structure": {"cell": {"a": 9.707, "b": 3.859, "c": 14.479}, "sites": [["Zr", "4c", 0.159, 0.25, 0.049], ["Sn", "4c", 0.0509, 0.25, 0.6657], ["Se", "4c", 0.0148, 0.25, 0.8898], ["Se", "4c", 0.1705, 0.25, 0.4885], ["Se", "4c", 0.2673, 0.25, 0.2187]], "relaxed_in": "r²SCAN+rVV10", "starting_structure": "a calculated one from the Alexandria database"}, "values": {"mean_charges_e": {"Zr": 2.03, "Sn": 0.93, "Se": -0.99}, "charges_of_unlike_sites_e": {"Se1": -1.08, "Se2": -1.0, "Se3": -0.89}, "mean_basin_volumes_Å3": {"Zr": 13.4, "Sn": 26.5, "Se": 31.9}}, "ground_state": {"method": "r²SCAN+rVV10", "program": "our DFT code", "energy_above_hull_meV_per_atom": 0, "magnetic_order": "none"}, "notes_on_the_results": {"notes": ["The remaining notes are on the crystal's structure and ground state.", "At its size, the gap in r²SCAN+rVV10 is typically 20 to 40% too narrow, by our tests, and can be under half the real one."]}, "run_times": {"this_property": ["Our DFT code, r²SCAN+rVV10 single point with Bader charges (20 atoms, 72 k-points): 26 s on 16 vCPUs (AMD EPYC)."]}}